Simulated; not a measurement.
{"formula": "Fe2MnSi", "space_group": "Fm-3m", "property": "relaxed structure and ground state", "method": {"name": "LDA", "program": "dft", "in_general": "The crystal is relaxed with density functional theory in a plane-wave PAW code, using LDA, the local density approximation, with spin. DFT starts from a learned potential's guess (PET-MAD or PET-OMat) where that lies near the starting structure, and from the starting structure too where the guess goes far. A few collinear magnetic orders are tried wherever a moment survives, and the relaxation keeps the starting symmetry unless such an order lowers it. All this is at 0 K, for perfectly ordered crystals, without zero-point energy, spin–orbit coupling, a Hubbard U or long-range dispersion forces.", "caveats": ["Its PAW files were made for PBE, and in tests two programs' LDA formation energies typically differed by 0.01 eV per atom, and by 0.02 in oxides."]}, "caution": "Some of these results are doubtful; see the notes after them.", "structure": {"cell": {"a": 5.469}, "sites": [["Fe", "8c", 0.25, 0.25, 0.25], ["Mn", "4a", 0, 0, 0], ["Si", "4b", 0.5, 0.5, 0.5]], "relaxed_in": "LDA", "starting_structure": "a calculated one from the Materials Project", "before_relaxation": {"space_group": "Fm-3m", "cell": {"a": 5.547}, "sites": [["Fe", "8c", 0.25, 0.25, 0.25], ["Mn", "4a", 0, 0, 0], ["Si", "4b", 0.5, 0.5, 0.5]]}}, "values": {"volume_Å3_per_atom": 10.22, "density_g_per_cm3": 7.91, "formation_energy_eV_per_atom": -0.328, "band_gap_eV": 0.0, "magnetic_order": "antiferromagnetic", "net_spin_moment_μB_per_formula_unit": 0.0, "largest_atomic_spin_moment_μB": 2.28}, "notes_on_the_results": {"notes": ["Relaxed Fe₂MnSi: space group Fm-3m, 4 atoms in the primitive cell, 10.22 Å³ per atom, 7.91 g/cm³", "Neighbours: Fe has 4 Mn at 2.37 Å, 4 Si at 2.37 Å and 6 Fe at 2.73 Å. Mn has 8 Fe at 2.37 Å and 6 Si at 2.73 Å. Si has 8 Fe at 2.37 Å and 6 Mn at 2.73 Å. The shortest Mn–Mn distance is 3.87 Å and Si–Si 3.87 Å.", "Formation energy: −0.328 eV per atom, from hcp Fe (space group P6_3/mmc; LDA puts this form 160 meV per atom lower than bcc Fe), α-Mn (space group I-43m) and Si (space group Fd-3m).", "Magnetism: antiferromagnetic, with no net moment. Spins are opposed in half of the Mn–Mn pairs at 3.87 Å and in all at 5.47 Å. The spins form alternating (111) layers, 3.2 Å apart. The moments within atomic spheres, whose radii are about 0.4 of each atom's shortest bond and so grow with it, are Fe ±0.44, Mn ±2.28 μB.", "This is the lowest state found from 14 collinear starts. On the structure relaxed from parallel spins, rougher runs with fewer k-points give the states these energies in meV per Mn, by the share of Mn–Mn pairs that are opposed: this order (half at 3.87 Å and all at 5.47 Å), −6.0; parallel, 0; half at 3.87 Å and 2/3 at 5.47 Å, +33; 2/3 at 3.87 Å and none at 5.47 Å, +70. With each relaxed and with the full k-points, this state lies 14.8 meV per Mn below parallel spins. The list leaves out the state without moments, which lies at +615.", "This order shifts atoms by up to 0.02 Å, which is averaged out in the structure above.", "Band gap (LDA): none, so it is a metal. The density of states at the Fermi level, averaged over about 0.1 eV, is 0.89 per eV per atom."]}, "run_times": {"this_calculation": ["LDA single point, 14 runs: from 3 s (4 atoms, 6×6×6 k-mesh, spin-polarised) to 11 s (8 atoms, 432 k-points, spin-polarised, light settings) on 4 vCPUs (Intel Xeon), summing to 81 s.", "LDA single point, 2 runs (spin-polarised): 6 s (8 atoms, 2,916 k-points) and 8 s (16 atoms, 540 k-points) on 16 vCPUs (AMD EPYC).", "LDA relaxation, 3 runs (4 atoms, spin-polarised): from 6 s (1,024 k-points, 4 steps) to 18 s (18×18×18 k-mesh, 5 steps) on 4 vCPUs (Intel Xeon), summing to 37 s.", "LDA relaxation, 2 runs (spin-polarised): 5 s (8 atoms, 500 k-points, 6 steps) and 12 s (16 atoms, 240 k-points, 9 steps) on 16 vCPUs (AMD EPYC).", "LDA single point, 3 runs (spin-polarised, light settings): from 3 s (4 atoms, 9×9×9 k-mesh) to 17 s (8 atoms, 512 k-points) on 4 vCPUs (Intel Xeon), summing to 24 s.", "LDA single point (16 atoms, 256 k-points, spin-polarised, light settings): 9 s on 16 vCPUs (AMD EPYC).", "LDA single point with band energies (8 atoms, 2,916 k-points, bands at 300 k-points, spin-polarised): 9 s on 16 vCPUs (AMD EPYC).", "Together these used 23 vCPU-minutes."]}}